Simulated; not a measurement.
{"conductor": "NiAl (CsCl type)", "boundary": "Σ3 (112)[1-10] symmetric tilt boundary", "disorientation_deg": 60.0, "guest": "Ag in place of Ni", "series": ["The resistance that guests add to the Σ3 (112)[1-10] symmetric tilt boundary of NiAl (CsCl type)", "The resistance that Ag adds to conductors' grain boundaries"], "method": "Landauer transmission at zero bias between two semi-infinite perfect crystals, from plane-wave PAW DFT in our DFT code, in r²SCAN, PBEsol and LAK (the meta-GGA of Lebeda, Aschebrock and Kümmel), all on one structure. The junction's potential comes from a slab of 86 atoms, with about 15 Å or more of each crystal, k-points that span 38 Å or more, a Gaussian smearing of 0.1 eV and no search for lower electronic states. Each crystal's potential comes from a bulk run of its own. The plane waves fade out smoothly around 480 eV in r²SCAN, 360 eV in PBEsol and 570 eV in LAK. The conductance per area, G, is averaged over the electrons' energies at 300 K, with the atoms at rest, and is summed over 1,556 inequivalent k-points in r²SCAN, which the program refined. With G₁ and G₂ the perfect crystals' ballistic conductances, the specific resistance is 1/G − (1/G₁ + 1/G₂)/2, a formula that takes the arriving electrons' directions to be randomised. 1 fΩ m² is 10⁻¹⁵ Ω m². Those sizes and methods are of the cell with 4.98 guests per nm². The clean boundary has the same cutoffs, in its own repeat.", "structure_found_by": "The clean boundary is flat, ordered and at 0 K. 1,011 trials on interatomic potentials, ranked by the learned potential PET-MAD, proposed its forms, at the crystal's own composition. r²SCAN relaxed the best in a periodic bicrystal, whose boundaries are about 13 Å apart, and this is the lowest that ended soundly, or the simplest that ties with it. It was then set between two perfect crystals at r²SCAN's lattice, which were held at the offset of that bicrystal's grains, and r²SCAN relaxed the 20 Å between them again, in a slab with about 7 Å or more of each. At 1.24 guests per nm², a learned potential proposed the guest's sites, r²SCAN relaxed 4 of them, and the lowest sound one was taken. Each denser cell starts from that site in a smaller repeat, with no new search, so it needn't be the lowest form at its coverage, and whether it would form wasn't calculated. Every cell was relaxed as a bicrystal with guests at one of its two boundaries, whose grains could part and slide, and then between perfect crystals as the clean one was. The guests are an ordered array, and not a random one. The dilute guest had no moment over 0.1 μB, so no cell has spin.", "tests": "On 15 ordered grain boundaries in 11 conductors, 25 Å of each crystal in the slab changed the resistance by at most 0.5%. Relaxing a region about 10 Å thicker around each of those boundaries changed its resistance by at most 2%. As a second code, SIESTA with TBtrans repeated 200 of our smaller ordered boundaries in PBEsol, on the same structures and by the same formula. Of those, 95 had a guest, and 183 were drawn at random. It gave no result on 2 more. Our DFT code's whole resistance differed from SIESTA's by a median 1.3%, and by at most 20%. In seven null tests, in which the guest was the host's own atom in a shaken supercell, the resistance came within 1.5% of the clean boundary's, and our margin for a real change is twice that. Without the refined run, what the guests add in the main method moved by a median 0.2% of the clean boundary's resistance, and by at most 3%, in 51 cells of 19 cases. A null test at copper's coherent twin was then 3.6% off, so without that run the margin is 7% at a boundary that reflects under a tenth.", "lab_check": "We found no usable measurement of what a known amount of an impurity adds to a boundary's resistance. On elemental metals' clean boundaries this method missed its lab check, as in earlier studies, since real polycrystals resisted up to several times as much.", "the_dilute_site": {"about": "In r²SCAN, PBEsol and RPBE, on r²SCAN's structures, scaled to each method's lattice, at a fixed length and at 0 K. A negative energy favours the boundary over the guest's lowest such site in the bulk. In 20 tests, twice the area moved such an energy by about 0.04 eV on average (3 to 6% of the mean size), and by 0.2 eV at most. The lab check above isn't of these energies.", "sort": "in place of Ni", "distance_from_the_boundary's_plane_A": 1.16, "segregation_energy_eV": {"r²SCAN": -0.35, "PBEsol": -0.32, "RPBE": -0.3}}, "by_coverage": [{"guests_per_nm2": 1.24, "guests'_spacing_along_their_rows_and_between_those_A": [9.5, 8.5], "doubts": ["Some of these results are doubtful; see the notes after them."], "results": {"r²SCAN": {"specific_resistance_fOhm_m2": 0.295, "conductance_per_fOhm_m2": 0.8003, "perfect_crystal's_ballistic_conductance_per_fOhm_m2": 1.05, "percent_of_channels_reflected": 23.6, "program's_estimate_of_the_k_sum's_error_in_the_conductance_percent": 0.6}, "PBEsol": {"specific_resistance_fOhm_m2": 0.284, "conductance_per_fOhm_m2": 0.8093, "perfect_crystal's_ballistic_conductance_per_fOhm_m2": 1.05, "percent_of_channels_reflected": 23.0, "program's_estimate_of_the_k_sum's_error_in_the_conductance_percent": 0.6}, "LAK": {"specific_resistance_fOhm_m2": 0.311, "conductance_per_fOhm_m2": 0.7889, "perfect_crystal's_ballistic_conductance_per_fOhm_m2": 1.05, "percent_of_channels_reflected": 24.5, "program's_estimate_of_the_k_sum's_error_in_the_conductance_percent": 0.6}}, "clean_boundary's_specific_resistance_fOhm_m2": {"r²SCAN": 0.291, "PBEsol": 0.281, "LAK": 0.306}, "added_resistance_fOhm_m2": {"r²SCAN": 0.004, "PBEsol": 0.004, "LAK": 0.005}, "added_as_percent_of_the_clean": {"r²SCAN": 1, "PBEsol": 1, "LAK": 2}, "agreement": "The change is within our margin of 3% in every method.", "in_r²SCAN": {"guest's_neighbours_within_1.25_times_its_shortest_bonds_A": {"Al": [2.54, 2.59, 2.59, 2.62, 2.63, 2.63, 2.64], "Ni": [2.56, 2.83, 2.83, 2.91, 2.91, 2.91]}, "widening_over_the_clean_boundary_A": 0.05, "grains'_slide_from_the_start_A": 0.05, "largest_change_in_a_distance_under_3.5_A_from_the_start_A": 0.02, "guest's_Bader_charge_e": "left out, as the program doubted its basins"}, "notes_on_the_results": {"doubts": ["In r²SCAN and PBEsol and LAK this cell or the clean one lacks the second, refined self-consistent run, so their difference is less sure."]}}, {"guests_per_nm2": 2.49, "guests'_spacing_along_their_rows_and_between_those_A": [6.4, 6.3], "doubts": ["Some of these results are doubtful; see the notes after them."], "results": {"r²SCAN": {"specific_resistance_fOhm_m2": 0.301, "conductance_per_fOhm_m2": 0.7967, "perfect_crystal's_ballistic_conductance_per_fOhm_m2": 1.05, "percent_of_channels_reflected": 23.9, "program's_estimate_of_the_k_sum's_error_in_the_conductance_percent": 0.6}, "PBEsol": {"specific_resistance_fOhm_m2": 0.289, "conductance_per_fOhm_m2": 0.8053, "perfect_crystal's_ballistic_conductance_per_fOhm_m2": 1.05, "percent_of_channels_reflected": 23.3, "program's_estimate_of_the_k_sum's_error_in_the_conductance_percent": 0.5}, "LAK": {"specific_resistance_fOhm_m2": 0.316, "conductance_per_fOhm_m2": 0.7857, "perfect_crystal's_ballistic_conductance_per_fOhm_m2": 1.05, "percent_of_channels_reflected": 24.9, "program's_estimate_of_the_k_sum's_error_in_the_conductance_percent": 0.5}}, "clean_boundary's_specific_resistance_fOhm_m2": {"r²SCAN": 0.291, "PBEsol": 0.281, "LAK": 0.306}, "added_resistance_fOhm_m2": {"r²SCAN": 0.01, "PBEsol": 0.009, "LAK": 0.01}, "added_as_percent_of_the_clean": {"r²SCAN": 3, "PBEsol": 3, "LAK": 3}, "agreement": "All 3 methods with a value have it raise the resistance, by 3%.", "in_r²SCAN": {"guest's_neighbours_within_1.25_times_its_shortest_bonds_A": {"Al": [2.54, 2.59, 2.59, 2.61, 2.64, 2.64, 2.65], "Ni": [2.57, 2.81, 2.81, 2.9, 2.9, 2.94]}, "widening_over_the_clean_boundary_A": 0.11, "grains'_slide_from_the_start_A": 0.16, "largest_change_in_a_distance_under_3.5_A_from_the_start_A": 0.13, "guest's_Bader_charge_e": -1.39}, "notes_on_the_results": {"doubts": ["In r²SCAN and PBEsol and LAK this cell or the clean one lacks the second, refined self-consistent run, so their difference is less sure."]}}, {"guests_per_nm2": 4.98, "guests'_spacing_along_their_rows_and_between_those_A": [4.0, 5.0], "doubts": ["Some of these results are doubtful; see the notes after them."], "results": {"r²SCAN": {"specific_resistance_fOhm_m2": 0.335, "conductance_per_fOhm_m2": 0.7755, "perfect_crystal's_ballistic_conductance_per_fOhm_m2": 1.05, "percent_of_channels_reflected": 26.0, "program's_estimate_of_the_k_sum's_error_in_the_conductance_percent": 0.5}, "PBEsol": {"specific_resistance_fOhm_m2": 0.321, "conductance_per_fOhm_m2": 0.7857, "perfect_crystal's_ballistic_conductance_per_fOhm_m2": 1.05, "percent_of_channels_reflected": 25.2, "program's_estimate_of_the_k_sum's_error_in_the_conductance_percent": 0.4}, "LAK": {"specific_resistance_fOhm_m2": 0.355, "conductance_per_fOhm_m2": 0.7628, "perfect_crystal's_ballistic_conductance_per_fOhm_m2": 1.05, "percent_of_channels_reflected": 27.1, "program's_estimate_of_the_k_sum's_error_in_the_conductance_percent": 0.5}}, "clean_boundary's_specific_resistance_fOhm_m2": {"r²SCAN": 0.291, "PBEsol": 0.281, "LAK": 0.306}, "added_resistance_fOhm_m2": {"r²SCAN": 0.044, "PBEsol": 0.04, "LAK": 0.049}, "added_as_percent_of_the_clean": {"r²SCAN": 15, "PBEsol": 14, "LAK": 16}, "agreement": "All 3 methods with a value have it raise the resistance, by 14% to 16%.", "in_r²SCAN": {"guest's_neighbours_within_1.25_times_its_shortest_bonds_A": {"Al": [2.48, 2.5, 2.64, 2.64, 2.65, 2.65, 2.7], "Ni": [2.61, 2.74, 2.74, 2.89, 2.89, 3.09]}, "widening_over_the_clean_boundary_A": 0.25, "grains'_slide_from_the_start_A": 0.4, "largest_change_in_a_distance_under_3.5_A_from_the_start_A": 0.21, "guest's_Bader_charge_e": -1.45}, "notes_on_the_results": {"doubts": ["From its start at the searched site the grains slid by 0.4 Å, and neighbours' distances changed by up to 0.2 Å. So the boundary has changed its form, and the added resistance includes that.", "In r²SCAN and PBEsol and LAK this cell or the clean one lacks the second, refined self-consistent run, so their difference is less sure."]}}], "the_boundary": {"about": "In r²SCAN, for the clean boundary in the periodic bicrystal. A bond joins unlike atoms within 3.1 Å. An atom is disturbed if its neighbours lie, as a root mean square, over a tenth of the shortest bond from their places in either grain.", "lattice_constants_A": [2.864, 2.864, 2.864], "energy_J_m2": 0.427, "excess_volume_A3_per_A2": 0.12, "repeat's_area_A2": 20.1, "the_boundary's_plane_is": "a mirror", "disturbed_atoms_per_nm2": 29.9, "net_bonds_missing_per_nm2": 10.0, "shortest_distances_A": {"bicrystal": {"Al–Al": 2.61, "Al–Ni": 2.43, "Ni–Ni": 2.52}, "bulk": {"Al–Al": 2.86, "Al–Ni": 2.48, "Ni–Ni": 2.86}}}, "structure_at_4.98_guests_per_nm2": {"guest's_place_among_the_atoms_between_counted_from_0": 15, "repeat_in_the_plane_A": [[4.05, 0.0, 0.0], [0.0, 4.9602, 0.0]], "lower_crystal": {"fills_the_heights_below_A": 2.97, "vectors_A": [[4.05, 0.0, 0.0], [0.0, 4.9602, 0.0], [-2.025, 1.6534, 1.1691]], "atoms_A": [["Ni", 3.037, 0.023, 4.724], ["Al", 3.037, 0.85, 7.062]]}, "atoms_between_A": [["Al", 1.012, 0.846, 3.556], ["Ni", 1.012, 3.323, 3.56], ["Al", 3.037, 2.503, 4.724], ["Ni", 3.037, 0.022, 4.721], ["Al", 1.012, 4.157, 5.893], ["Ni", 1.012, 1.677, 5.897], ["Al", 3.037, 0.853, 7.059], ["Ni", 3.037, 3.33, 7.056], ["Ni", 1.012, 0.039, 8.225], ["Al", 1.012, 2.521, 8.248], ["Al", 3.037, 4.131, 9.378], ["Ni", 3.037, 1.668, 9.396], ["Al", 1.012, 0.857, 10.531], ["Ni", 1.012, 3.31, 10.67], ["Al", 3.037, 2.418, 11.734], ["Ag", 3.037, 4.908, 11.969], ["Ni", 1.012, 1.395, 13.119], ["Al", 1.012, 3.798, 13.273], ["Al", 3.038, 2.093, 14.441], ["Ni", 3.037, 4.589, 14.564], ["Ni", 1.012, 2.95, 15.563], ["Al", 1.013, 0.481, 15.576], ["Ni", 3.037, 1.272, 16.766], ["Al", 3.038, 3.75, 16.792], ["Al", 1.013, 2.099, 17.932], ["Ni", 1.013, 4.578, 17.941], ["Ni", 3.038, 2.914, 19.097], ["Al", 3.038, 0.444, 19.111], ["Al", 1.013, 3.759, 20.277], ["Ni", 1.013, 1.283, 20.284], ["Al", 3.038, 2.111, 21.445], ["Ni", 3.038, 4.593, 21.454], ["Al", 1.013, 0.456, 22.617], ["Ni", 1.013, 2.936, 22.618]], "upper_crystal": {"fills_the_heights_above_A": 23.203, "vectors_A": [[-4.05, 0.0, 0.0], [0.0, -4.9602, 0.0], [2.025, -1.6534, 1.1691]], "atoms_A": [["Ni", 1.013, 4.591, 17.942], ["Al", 1.013, 3.764, 20.281]]}}, "run_times": ["r²SCAN relaxation between two leads, in our DFT code (58 atoms): 12 s on one H200.", "r²SCAN relaxation of a bicrystal and its third vector, in our DFT code, 2 runs (88 to 176 atoms): 53 to 166 s each on 32 vCPUs (AMD EPYC, Intel Xeon).", "r²SCAN relaxation of a bicrystal and its third vector, in our DFT code, 2 runs (88 to 176 atoms): 11 s each on one H200.", "r²SCAN relaxation between two leads, in our DFT code, 3 runs (58 to 232 atoms): 32 to 805 s each on 32 vCPUs (AMD EPYC, Intel Xeon).", "r²SCAN transmission in our DFT code, 2 runs (86 to 344 atoms): 40 to 486 s each on one H100.", "PBEsol transmission in our DFT code (344 atoms): 364 s on one H100.", "LAK transmission in our DFT code (344 atoms): 597 s on one H100.", "PBEsol transmission in our DFT code, 3 runs (86 to 172 atoms): 1,078 to 8,823 s each on 32 vCPUs (Intel Xeon).", "LAK transmission in our DFT code, 3 runs (86 to 172 atoms): 248 to 3,991 s each on 32 vCPUs (AMD EPYC, AMD EPYC 9755).", "r²SCAN transmission in our DFT code, 2 runs (86 to 172 atoms): 2,063 to 2,191 s each on 32 vCPUs (Intel Xeon).", "r²SCAN relaxation of a bicrystal and its third vector, in our DFT code, 2 runs (44 atoms): 21 to 34 s each on 16 vCPUs (AMD EPYC)."]}